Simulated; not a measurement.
{"formula": "TiV5W4", "space_group": "P4/mmm", "property": "relaxed structure and formation energy", "method": {"name": "r²SCAN", "program": "dft", "known_error": "On magnetic metals in our tests, it missed measured formation enthalpies by 0.08 eV per atom and volumes by 2% on average. Its competing phases and elements may have used any of our builds. Put on one zero, their energies agreed within 0.13 meV per atom in nine of ten, but about one magnetic run in fifty ended in another state."}, "notes": ["A learned potential took the relaxation's first steps, and DFT finished it. No distortion of lower symmetry was looked for, except any that an order of spins or orbitals brings, so the crystal may be unstable against one.", "The values with spin–orbit coupling rest on a further run, with no atom moved and the spins started along c. All the others leave it out.", "The hull is built from a list of measured and predicted phases of these elements, in the same method. Most of those were relaxed by a learned potential and then loosely by DFT, which in a few left the potential's cell as it was.", "In our tests the cohesive energies of 22 transition metals missed by 0.4 eV per atom on average, and a compound carries its elements' errors in proportion.", "The states at the Fermi level are averaged over about 0.1 eV.", "A label such as V1 counts that element's sites, in the structure's order.", "The formation energy is relative to ω-Ti (lower in r²SCAN than its usual form), bcc V and bcc W.", "Our list of phases has no other structure of this formula, so none was compared.", "r²SCAN can give a metal moments that are too large, or that the real one lacks, and can choose the wrong order."], "caution": "Some of these results are doubtful; see the notes after them.", "structure": {"cell": {"a": 3.075, "c": 15.488}, "sites": [["Ti", "1a", 0, 0, 0], ["V", "1d", 0.5, 0.5, 0.5], ["V", "2h", 0.5, 0.5, 0.1076], ["V", "2h", 0.5, 0.5, 0.3026], ["W", "2g", 0, 0, 0.2025], ["W", "2g", 0, 0, 0.4013]], "relaxed_in": "r²SCAN", "before_relaxation": {"source": "a calculated one from the Alexandria database", "space_group": "P4/mmm", "cell": {"a": 3.09, "c": 15.514}, "sites": [["Ti", "1a", 0, 0, 0], ["V", "1d", 0.5, 0.5, 0.5], ["V", "2h", 0.5, 0.5, 0.1065], ["V", "2h", 0.5, 0.5, 0.3018], ["W", "2g", 0, 0, 0.2008], ["W", "2g", 0, 0, 0.4008]]}}, "values": {"formation_energy_eV_per_atom": -0.038, "energy_above_hull_meV_per_atom": 31, "cohesive_energy_eV_per_atom": 6.03, "band_gap_eV": 0.0, "states_at_fermi_level_per_eV_per_atom": 0.98, "unenhanced_sommerfeld_coefficient_mJ_per_K2_per_mol_of_atoms": 2.3, "density_g_per_cm3": 11.77, "volume_Å3_per_atom": 14.64, "magnetic_order": "ferromagnetic", "kind_of_order_is_decided_in_this_method": false, "net_moment_μB_per_formula_unit": 2.29, "formation_energy_with_spin_orbit_eV_per_atom": -0.029, "band_gap_with_spin_orbit_eV": 0.0, "states_at_fermi_level_with_spin_orbit_per_eV_per_atom": 0.95, "dimensions_of_bonding": 3, "is_polar": false, "nearest_neighbours_Å": {"V–W": 2.62, "Ti–V": 2.74}, "neighbours": {"Ti": "8 V at 2.74 Å, 4 Ti at 3.07 Å and 2 W at 3.14 Å", "V1": "8 W at 2.66 Å and 6 V (2 at 3.06 and 4 at 3.07 Å)", "V2": "4 W at 2.62 Å, 4 Ti at 2.74 Å and 6 V (1 at 3.02, 4 at 3.07 and 1 at 3.33 Å)", "V3": "8 W (4 at 2.66 and 4 at 2.67 Å) and 6 V (1 at 3.02, 1 at 3.06 and 4 at 3.07 Å)", "W1": "8 V (4 at 2.62 and 4 at 2.67 Å), 5 W (4 at 3.07 and 1 at 3.08 Å) and 1 Ti at 3.14 Å", "W2": "8 V at 2.66 Å and 6 W (1 at 3.06, 4 at 3.07 and 1 at 3.08 Å)"}, "lowest_mixture_of_other_formulas": [{"formula": "V4W5", "space_group": "C2/m", "share_of_atoms": 0.72, "formation_energy_eV_per_atom": -0.09, "structure_is_from": "OQMD"}, {"formula": "TiV2", "space_group": "I4/mmm", "share_of_atoms": 0.27, "formation_energy_eV_per_atom": -0.016, "structure_is_from": "Alexandria"}, {"formula": "Ti", "share_of_atoms": 0.01}], "energy_above_that_mixture_meV_per_atom": 31}, "notes_on_the_results": {"notes": ["The magnetic order is undecided, since the lowest states are too close to rank with confidence."]}, "run_times": {"relaxation_and_ground_state": ["The learned potential PET-OMat, first guess at the structure, which DFT may not use (10 atoms): 10 s on 4 vCPUs (AMD EPYC).", "r²SCAN single point, 9 runs (10 atoms): from 10 s (256 k-points, light settings) to 36 s (576 k-points, spin-polarised) on 4 vCPUs (AMD EPYC), summing to 2.9 min.", "r²SCAN single point, 9 runs (spin-polarised): from 11 s (20 atoms, 128 k-points, light settings) to 49 s (40 atoms, 64 k-points, light settings) on 16 vCPUs (AMD EPYC), summing to 3.2 min.", "r²SCAN relaxation, 4 runs: from 10 s (10 atoms, 576 k-points, spin-polarised, 4 steps) to 43 s (20 atoms, 288 k-points, spin-polarised, 4 steps) on 16 vCPUs (AMD EPYC), summing to 82 s.", "r²SCAN single point with band energies (10 atoms, 576 k-points, bands at 162 k-points, spin-polarised): 24 s on 16 vCPUs (AMD EPYC).", "r²SCAN single point with density of states (10 atoms, 162 k-points, 1,296-point k-mesh for the density of states, spin-polarised): 16 s on 16 vCPUs (AMD EPYC).", "r²SCAN+SOC single point with density of states (10 atoms, 162 k-points, 1,296-point k-mesh for the density of states): 42 s on 16 vCPUs (AMD EPYC).", "Together these used 1.8 vCPU-hours."]}}